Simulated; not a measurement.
{"title": "The binding of Ti–F pairs in Mo", "host": {"structure": "body-centred cubic", "space_group": "Im-3m (229)", "sites_in_the_supercell": 108, "its_shortest_side_Å": 13.4}, "method": "Plane-wave PAW DFT in VASP 6.6.1, at 0 K and with no zero-point energy, in one periodic supercell of the ideal crystal. The learned potential PET-MAD proposed starts, and r²SCAN relaxed them. PBEsol and RPBE are single points on those structures, scaled to each one's own volume, and might themselves prefer others. All three share r²SCAN's corrections for a denser k-mesh and for elastic images. Relaxations were at a fixed lattice, at 420 eV on a 2×2×2 Γ-centred mesh. The pairs' began shaken, and any symmetry that they nearly ended with was then made exact. The guests' values are from final single points at 500 eV, on a 3×3×3 Γ-centred mesh, with Gaussian smearing of 0.2 eV extrapolated to none. The denser mesh is 5×5×5 Γ-centred, with r²SCAN's density held, so VASP warns of its stress and forces, which aren't used. The potential relaxed 24 placings of the pair, and r²SCAN 4 of those: the nearest few, and the potential's lowest. So a lower form, or a bound one further apart, can have been missed. Sites are compared without the correction for images, with a replaced atom going to the bulk. Alone, Ti was first relaxed without spin, and then given a starting moment in the final point. No lone moment over 0.15 μB lasted, and the pairs ran without spin. A run with spin began with a few cycles of PBEsol+U, which aren't meant to converge, so that its moments started full. No value has a U.", "definitions": "A binding energy is the total energy of the two lone guests' cells, less that of the pair's cell and the perfect one, so it's positive where they attract. It's corrected for each cell's elastic energy with its periodic images, by point dipoles in an anisotropic continuum, from r²SCAN's stresses and stiffness in all three methods. Each guest is on the site that r²SCAN found lowest for it alone, of those listed as tried, and may shift in a pair. Only the lowest place of each sort is given, and another, such as a second kind of void, can lie within 0.03 eV. The host lacks only the atoms that the guests replace. No further vacancy, antisite or third guest takes part, and nothing precipitates, though any of those may lie far lower. Spins are collinear, with no spin–orbit coupling. A relaxation volume is that by which the free crystal would swell, and a moment is that in the atom's own sphere. A guest's neighbours are the host's atoms up to 0.35 Å beyond its nearest. A lone guest's offset of under 0.1 Å from its site may only be left from a shaken start.", "lab_check": "Pairs of two substitutional guests narrowly missed one of our marks against measurements. For five first-neighbour pairs of In in Cu and Ag, measured by perturbed angular correlation (tabulated by Baumvol et al., Phys. Rev. B 22, 5115), r²SCAN's mean error is 0.032 eV, or 29% of their mean binding, where the mark was 30%. But its mean error in their differences is 78% of the mean difference, where the mark was 70%. The sign is right in those five, and in five of six others of In in Ag (measured by Sternik and Królas). The sixth, In–Mn, attracts in the lab, while r²SCAN finds next to no binding. No other host, and no non-metal guest, was checked.", "known_errors": "The cell's size is probably the largest error. Going from 108 to 256 atoms moved r²SCAN's binding energy of the closest pair by 0.004 eV (2%) for Al–Al in Cu and 0.005 (10%) for Cu–Cu in Al, but by 0.08 (48%) for Ti–O in Al, whose greatest fell by 0.06 (60%). So one of under about 0.1 eV may be the cell's, even where the methods agree. Relaxing at the coarser settings can leave 0.02 eV, which is 20% of a weak binding of 0.1 eV. In five cases, denser meshes moved r²SCAN's by up to 0.024 eV (at most 14% of a case's largest), and the other two methods', with the shared correction, by up to 0.04 (at most 42%). In two, a higher cutoff with harder datasets moved them by up to 0.008 eV (5%). Those tests moved a lone guest's relaxation volume by up to 1.3 Å³ (20%). A harder search with the same potential, from another seed, found no lower pair in 6 of 6 cases. All these tests were in Al or Cu, but for one of the self-consistent mesh in Mo. Halving the smearing moves a binding energy by 0.005 eV on average (5% of a weak one), and by up to 0.025. No second code has repeated these values.", "host's_volume_per_atom_Å³": {"r²SCAN": 15.7, "PBEsol": 15.36, "RPBE": 16.04}, "lone_guests_in_r²SCAN": {"Ti": {"site": "in place of Mo", "neighbours_Å": "8 Mo at 2.75", "off_its_site_Å": 0.0, "Bader_charge": 1.21, "moment_μB": 0.0, "relaxation_volume_Å³": -0.2, "principal_elastic_dipoles_eV": [-0.3, -0.3, -0.3]}, "F": {"site": "off-centre in a vacancy of Mo", "other_sites_tried_eV_above_it": {"between the sites": 0.39}, "neighbours_Å": "1 Mo at 2.18, 4 Mo at 2.34", "off_its_site_Å": 1.05, "Bader_charge": -0.79, "relaxation_volume_Å³": -1.5, "principal_elastic_dipoles_eV": [-3.2, -2.1, -2.1]}}, "pairs": [{"distance_Å": 2.06, "binding_energy_eV": {"r²SCAN": 0.363, "PBEsol": 0.331, "RPBE": 0.327}, "of_which_the_corrections_eV": {"for_images": 0.0, "to_the_densest_mesh": 0.005}, "r²SCAN": {"their_sites'_distance_Å": 3.15, "shared_neighbours": 4, "change_in_relaxation_volume_Å³": 0.4, "host's_largest_move_Å": 0.08, "Ti": {"neighbours_Å": "4 Mo at 2.69, 4 Mo at 2.87", "off_its_site_Å": 0.09, "Bader_charge": 1.21}, "F": {"neighbours_Å": "4 Mo at 2.33", "off_its_site_Å": 1.19, "Bader_charge": -0.81}}}, {"distance_Å": 2.07, "binding_energy_eV": {"r²SCAN": 0.395, "PBEsol": 0.374, "RPBE": 0.369}, "of_which_the_corrections_eV": {"for_images": 0.0, "to_the_densest_mesh": -0.012}, "r²SCAN": {"their_sites'_distance_Å": 2.73, "shared_neighbours": 1, "change_in_relaxation_volume_Å³": 0.3, "host's_largest_move_Å": 0.1, "Ti": {"neighbours_Å": "1 Mo at 2.73, 4 Mo at 2.76, 1 Mo at 2.78, 1 Mo at 2.81", "off_its_site_Å": 0.05, "Bader_charge": 1.26}, "F": {"neighbours_Å": "1 Mo at 2.19, 2 Mo at 2.33", "off_its_site_Å": 1.09, "Bader_charge": -0.8}}}, {"distance_Å": 3.38, "binding_energy_eV": {"r²SCAN": -0.181, "PBEsol": -0.185, "RPBE": -0.168}, "of_which_the_corrections_eV": {"for_images": 0.0, "to_the_densest_mesh": -0.013}, "r²SCAN": {"their_sites'_distance_Å": 2.73, "shared_neighbours": 0, "change_in_relaxation_volume_Å³": 0.5, "host's_largest_move_Å": 0.08, "Ti": {"neighbours_Å": "1 Mo at 2.73, 3 Mo at 2.75, 2 Mo at 2.76, 1 Mo at 2.80", "off_its_site_Å": 0.06, "Bader_charge": 1.2}, "F": {"neighbours_Å": "1 Mo at 2.18, 3 Mo at 2.33, 1 Mo at 2.35", "off_its_site_Å": 1.05, "Bader_charge": -0.8}}}, {"distance_Å": 3.79, "binding_energy_eV": {"r²SCAN": -0.01, "PBEsol": -0.011, "RPBE": -0.018}, "of_which_the_corrections_eV": {"for_images": 0.0, "to_the_densest_mesh": -0.001}, "r²SCAN": {"their_sites'_distance_Å": 4.46, "shared_neighbours": 2, "change_in_relaxation_volume_Å³": -0.1, "host's_largest_move_Å": 0.08, "Ti": {"neighbours_Å": "2 Mo at 2.74, 4 Mo at 2.75, 2 Mo at 2.76", "off_its_site_Å": 0.01, "Bader_charge": 1.21}, "F": {"neighbours_Å": "1 Mo at 2.20, 2 Mo at 2.31, 2 Mo at 2.35", "off_its_site_Å": 1.03, "Bader_charge": -0.79}}}], "greatest_binding_energy_of_these_eV": {"r²SCAN": 0.395, "PBEsol": 0.374, "RPBE": 0.369}, "the_methods'_agreement": {"r²SCAN's_lowest_form_within_0.15_Å_of_the_closest": "attracts in r²SCAN, PBEsol and RPBE", "each_method's_lowest_form": "attracts in r²SCAN, PBEsol and RPBE", "methods_that_prefer_another_form_than_r²SCAN's_by_over_0.02_eV": "none"}, "pairing_constant": {"about": "The number of pairs over the product of the lone guests' numbers, all three counted per host atom, in a dilute solution at equilibrium. It's summed over the listed forms that bind, each by its number of orientations, and has no vibrational or magnetic entropy, so it's good only to an order of magnitude at best. It's less sure where a lone guest rattles on its site, as F does in Cu, whose 24 orientations could as well count as one. The guests may not move fast enough to reach it.", "log10_at_100_°C": {"r²SCAN": 6.0, "PBEsol": 5.7, "RPBE": 5.6}, "log10_at_400_°C": {"r²SCAN": 3.6, "PBEsol": 3.5, "RPBE": 3.4}}, "atoms_near_r²SCAN's_lowest_pair_Å": "Ti 0.00 0.00 0.00; F -1.42 1.42 -0.46; Mo -1.57 1.57 1.71; Mo 0.05 3.17 0.00; Mo -3.17 -0.05 0.00; Mo -3.19 3.19 0.03; Mo 1.60 -1.60 -1.54; Mo 1.60 1.56 1.62; Mo -1.56 -1.60 1.62; Mo 1.64 1.57 -1.58; Mo -1.57 -1.64 -1.58; Mo 1.60 -1.60 1.62; Mo 0.02 -0.02 -3.11; Mo 3.16 -0.02 0.04; Mo 0.02 -3.16 0.04; Mo 0.02 -0.02 3.18", "doubts": ["Some of these results are doubtful; see the notes after them."], "notes_on_the_results": {"doubts": ["Alone, F is in effect an interstitial bound to a vacancy, so part of a binding may be to the vacancy."]}, "run_times": ["a reference's energy against its size, by r²SCAN in VASP (1 atoms): 62 s on 32 vCPUs (AMD EPYC).", "a reference's energy against its size, by PBEsol in VASP (1 atoms): 46 s on 32 vCPUs (AMD EPYC).", "a reference's energy against its size, by RPBE in VASP (1 atoms): 48 s on 32 vCPUs (AMD EPYC).", "a relaxation by r²SCAN at the quick settings, in VASP, 10 runs (108 to 109 atoms): 2,053 to 12,395 s each on 32 vCPUs (AMD EPYC).", "the strained host, for its stiffness, by r²SCAN in VASP, 6 runs (1 atoms): 311 to 1,766 s each on 32 vCPUs (AMD EPYC).", "tests of the perfect cell for a distortion and a moment, by r²SCAN in VASP (108 atoms): 12,443 s on 32 vCPUs (AMD EPYC).", "a single point by r²SCAN at the final settings, and on a denser mesh with its density held, in VASP, 8 runs (108 to 109 atoms): 3,736 to 16,188 s each on 32 vCPUs (AMD EPYC, Intel Xeon).", "a search with the learned potential PET-MAD, 6 runs: 44 to 120 s each on 8 vCPUs (AMD EPYC).", "a single point by PBEsol at the final settings, in VASP, 7 runs (108 atoms): 753 to 2,381 s each on 32 vCPUs (AMD EPYC, Intel Xeon).", "a single point by RPBE at the final settings, in VASP, 7 runs (108 atoms): 889 to 2,479 s each on 32 vCPUs (AMD EPYC, Intel Xeon)."]}